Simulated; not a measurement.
{"formula": "Zr2PtCu", "space_group": "P2_1/m", "property": "orbital make-up of the electronic states", "method": {"name": "r²SCAN, with Löwdin's projections of the states", "program": "our DFT code", "known_error": "In our tests on 61 crystals, our DFT code and VASP agreed within 0.05 eV on a centre and 1 point on a share nine times in ten, but another choice of orbitals often changes a share by 10 to 60% of itself, and typically moves a centre by 0.1 eV, or by 0.3 for an early metal's d and 0.7 for a metal's p."}, "notes": ["Our DFT code projects the states on free atoms' orbitals, made orthogonal by Löwdin's method, and our own script averages over energy, so counts and shares are approximate.", "A shell's centre is the mean energy of the middle 80% of its filled states, over all its element's atoms, and its marks are the means around their 10% and 90% points. Its count includes its share of the bonds, so a formally empty shell has one too.", "Energies are from the Fermi level, and states are counted down to −12 eV, or −17 for Zr 4d. A shell may have gaps between its marks, so its centre is a mean and needn't be a level. Weight in a distant band can pull a mark far out, and the centre too.", "Densities of states are of both spins, and are converged to about 5%, except beside narrow peaks and in dips. Those at the Fermi level are averaged over about 0.1 eV, so beside a steep edge they take in its tail.", "The rest of the states lies in shells that aren't named, such as most elements' outer s, or in no orbital, as between the atoms. Most metals' empty p shells aren't projected on, so their neighbours' counts and shares take in part of that weight.", "These states are calculated without spin–orbit coupling, which would split Pt 5d."], "structure": {"cell": {"a": 5.295, "b": 4.25, "c": 6.763, "beta": 104.84}, "sites": [["Zr", "2e", 0.2238, 0.25, 0.4375], ["Zr", "2e", 0.2102, 0.25, 0.9375], ["Pt", "2e", 0.6705, 0.25, 0.2862], ["Cu", "2e", 0.6606, 0.25, 0.7931]], "relaxed_in": "r²SCAN", "starting_structure": "a calculated one from the Alexandria database"}, "values": {"filled_shells": {"Zr 4d": {"electrons_per_atom": 3.1, "centre_eV": -2.43, "lower_mark_eV": -5.2, "upper_mark_eV": -0.4}, "Pt 5d": {"electrons_per_atom": 8.8, "centre_eV": -4.39, "lower_mark_eV": -5.3, "upper_mark_eV": -2.9}, "Cu 3d": {"electrons_per_atom": 9.6, "centre_eV": -3.57, "lower_mark_eV": -4.7, "upper_mark_eV": -2.9}}, "states_at_the_fermi_level_per_eV_per_atom": 0.69, "mean_states_per_eV_per_atom_in_ranges_from_the_fermi_level": {"−1.5 to 0 eV": 0.69, "−0.3 to 0 eV": 0.64, "0 to 0.3 eV": 0.75, "0 to 1.5 eV": 0.92}, "shares_at_the_fermi_level_percent": {"Zr 4d": 70, "Cu 3d": 6, "Pt 5d": 5, "the rest": 19}, "states_at_the_fermi_level_per_eV_per_atom_of_its_element": {"Zr 4d": 0.97, "Pt 5d": 0.14, "Cu 3d": 0.16}}, "ground_state": {"method": "r²SCAN", "program": "our DFT code", "energy_above_hull_meV_per_atom": 0, "magnetic_order": "none"}, "notes_on_the_results": {"notes": ["Within 1.5 eV of the Fermi level the density of states, per eV and atom and averaged over about 0.1 eV, is highest (1.07) at +0.50 eV. Within 1.5 eV of the Fermi level it is lowest (0.51) at −0.45 eV."]}, "run_times": {"this_property": ["Our DFT code, r²SCAN single point with density of states (8 atoms, 336 k-points, 2,080-point k-mesh for the density of states): 32 s on 16 vCPUs (AMD EPYC)."]}}